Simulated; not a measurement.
{"formula": "Ba2TiVO6", "space_group": "I4/mmm", "property": "altermagnetism and spin splitting", "method": {"name": "r²SCAN+U (U = 1.4 eV on Ti and 1 eV on V)", "program": "dft", "known_error": "Its classing of a given order agreed with a second analysis for all 137 antiferromagnets in our tests, so it is as sure as the calculated order and structure."}, "notes": ["In the calculated order, spins are opposed in half of the V–V pairs at 5.61 Å and in all at 5.67 Å. The real crystal's pattern can be another.", "The remaining notes are on the crystal's structure and ground state.", "r²SCAN+U can choose the wrong magnetic order, or give one to a crystal that really has none.", "A U can give moments to a compound with one d electron that really has none, as it does the metal SrVO₃, and VO₂, whose ions really pair."], "caution": "The crystal's structure or ground state is in some doubt; see the notes after the results.", "values": {"is_altermagnet": false, "largest_spin_moment_within_a_sphere_μB": 0.78}, "structure": {"cell": {"a": 5.67, "c": 7.851}, "sites": [["Ba", "4d", 0, 0.5, 0.25], ["Ti", "2a", 0, 0, 0], ["V", "2b", 0, 0, 0.5], ["O", "4e", 0, 0, 0.263], ["O", "8h", 0.2454, 0.2454, 0]], "relaxed_in": "r²SCAN+U (U = 1.4 eV on Ti and 1 eV on V)", "starting_structure": "a calculated one from the Alexandria database"}, "ground_state": {"method": "r²SCAN+U", "program": "dft", "energy_above_hull_meV_per_atom": 46, "magnetic_order": "antiferromagnetic"}, "notes_on_the_results": {"notes": ["It isn't an altermagnet, since a translation takes one spin's atoms to the other's, which makes the two spins' bands the same at every k-point. None of the orders that were searched is one.", "The remaining notes are on the crystal's structure and ground state.", "The lowest calculated mixture of competing phases rests on the fitted energy of V, with which that metal's compounds are usually off by 0.1 eV for each of its atoms, and seldom by over 0.3. Alloys and other metal-rich compounds of V are left out in r²SCAN+U, and one of them might lower the mixture."]}}